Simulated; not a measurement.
{"formula": "SrCaPt", "space_group": "Pnma", "property": "surface energy and work function", "of": {"face": "(0 0 1)", "termination": "Sr, with Pt at 0.46 Å beneath it as cut"}, "method": {"name": "r²SCAN on a slab", "program": "dft", "known_error": "In our r²SCAN tests, work functions were 0.2 eV too low on average and up to 0.7 (37 faces of 16 crystals), and five elements' mean surface energies within 21% of measurement; compounds' are untested."}, "notes": ["The surface stress is rough: in our test on one face of a metal, it went from 0.8 to 1.9 N/m with the mesh and the thickness.", "The cut breaks 16.3 Sr–Ca (3.61 to 3.77 Å), 10.9 Sr–Pt (3.40 Å) and 5.4 Ca–Pt (3.07 Å) bonds per nm², for the two new faces together.", "The slab is bare and stoichiometric. A learned potential (PET-OMat) chose its cut and starting positions, from which r²SCAN relaxed it. A reconstruction may have been missed, and no other thickness was tried.", "The values leave out spin–orbit coupling."], "structure": {"cell": {"a": 8.003, "b": 4.597, "c": 9.25}, "sites": [["Sr", "4c", 0.0265, 0.25, 0.1711], ["Ca", "4c", 0.1432, 0.25, 0.566], ["Pt", "4c", 0.2715, 0.25, 0.8789]], "relaxed_in": "r²SCAN", "starting_structure": "a guess, made by putting other elements into another crystal's structure, and relaxing or resizing it with learned potentials", "slab": {"atoms": 24, "thickness_A": 18.5, "surface_cell": {"a": 4.6, "b": 8.0, "gamma": 90.0}}}, "values": {"surface_energy_J_per_m2": 0.6, "work_function_eV": 2.53, "tensile_surface_stress_averaged_over_directions_N_per_m": 0.6, "outer_atoms_move_out_from_slab_middle_A": {"Sr": 0.24}}, "ground_state": {"method": "r²SCAN", "program": "dft", "energy_above_hull_meV_per_atom": 0, "magnetic_order": "none"}, "run_times": {"this_property": ["The learned potential PET-OMat, first guess at the structure, which DFT may not use (12 atoms): 10 s on 4 vCPUs (AMD EPYC).", "The learned potential PET-OMat, screening and relaxations of candidate slabs, 3 runs (at most 112 atoms): from 31 s (1 face) to 3.6 min (13 faces) on 16 vCPUs (AMD EPYC), summing to 4.8 min.", "r²SCAN relaxation in a fixed cell, 3 runs (24 atoms, cell with vacuum, 4 steps): from 32 s (24 k-points) to 63 s (32 k-points) on 16 vCPUs (Intel Xeon), summing to 2.4 min.", "r²SCAN single point, 6 runs: from 20 s (12 atoms, 648 k-points) to 72 s (24 atoms, 72 k-points, cell with vacuum) on 16 vCPUs (Intel Xeon), summing to 5.8 min.", "Together these used 3.5 vCPU-hours.", "These runs were for 3 cuts of its faces together."]}}